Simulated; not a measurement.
{"formula": "C14H12InN5O8", "space_group": "Aea2", "property": "orbital make-up of the electronic states", "method": {"name": "r²SCAN+rVV10, with Löwdin's projections of the states", "program": "our DFT code", "known_error": "In our tests on 61 crystals, our DFT code and VASP agreed within 0.05 eV on a centre and 1 point on a share nine times in ten, but another choice of orbitals often changes a share by 10 to 60% of itself, and typically moves a centre by 0.1 eV, or by 0.3 for an early metal's d and 0.7 for a metal's p."}, "notes": ["Our DFT code projects the states on free atoms' orbitals, made orthogonal by Löwdin's method, and our own script averages over energy, so counts and shares are approximate.", "A shell's centre is the mean energy of the middle 80% of its filled states, over all its element's atoms, and its marks are the means around their 10% and 90% points. Its count includes its share of the bonds, so a formally empty shell has one too.", "Energies are from the valence-band top, and states are counted down to −12 eV, or −17 for In 5s. A shell may have gaps between its marks, so its centre is a mean and needn't be a level. Weight in a distant band can pull a mark far out, and the centre too.", "The shares of the highest filled and the lowest empty state are means over any states that are degenerate with them. Those within 0.3 eV can differ, since a flatter band nearby can outweigh that state.", "The rest of the states lies in shells that aren't named, such as most elements' outer s, or in no orbital, as between the atoms.", "These states are calculated without spin–orbit coupling, which would split In 5p.", "The remaining notes are on the crystal's structure and ground state.", "The gap in r²SCAN+rVV10 is typically 20 to 30% too narrow, by our tests."], "caution": "Some of these results are doubtful; see the notes after them.", "structure": {"cell": {"a": 10.732, "b": 12.05, "c": 12.915}, "sites": [["In", "4a", 0, 0, -0.0035], ["C", "8b", 0.0238, 0.1717, 0.1739], ["C", "8b", 0.0513, 0.2217, 0.2681], ["C", "8b", 0.0792, 0.2881, 0.603], ["C", "8b", 0.097, 0.4433, 0.0382], ["C", "8b", 0.15, 0.1788, 0.3237], ["C", "8b", 0.1781, 0.0352, 0.8361], ["C", "8b", 0.2121, 0.0873, 0.2821], ["O", "8b", 0.1057, 0.3489, 0.525], ["O", "8b", 0.1294, 0.1987, 0.6243], ["O", "8b", 0.1275, 0.4515, 0.3015], ["O", "8b", 0.145, 0.0864, 0.9191], ["N", "4a", 0, 0, 0.6007], ["N", "8b", 0.0875, 0.0837, 0.1406], ["N", "8b", 0.1795, 0.0395, 0.1931], ["H", "8b", -0.0019, 0.2918, 0.2956], ["H", "8b", 0.0432, 0.0579, 0.6466], ["H", "8b", 0.0516, 0.3871, 0.984], ["H", "8b", 0.1506, 0.0064, 0.4977], ["H", "8b", 0.1586, 0.3984, 0.0902], ["H", "8b", 0.1784, 0.2142, 0.3972]], "relaxed_in": "r²SCAN+rVV10", "starting_structure": "a measured one from the Crystallography Open Database"}, "values": {"filled_shells": {"In 5s": {"electrons_per_atom": 0.6, "centre_eV": -5.64, "lower_mark_eV": -9.1, "upper_mark_eV": -2.2}, "In 5p": {"electrons_per_atom": 0.8, "centre_eV": -4.48, "lower_mark_eV": -8.1, "upper_mark_eV": -1.1}, "C 2p": {"electrons_per_atom": 2.5, "centre_eV": -5.16, "lower_mark_eV": -9.7, "upper_mark_eV": -1.6}, "O 2p": {"electrons_per_atom": 4.7, "centre_eV": -2.7, "lower_mark_eV": -6.5, "upper_mark_eV": -0.4}, "N 2p": {"electrons_per_atom": 3.3, "centre_eV": -4.71, "lower_mark_eV": -9.6, "upper_mark_eV": -0.6}, "H 1s": {"electrons_per_atom": 0.6, "centre_eV": -5.51, "lower_mark_eV": -10.5, "upper_mark_eV": -3.5}}, "shares_within_0.3_eV_of_the_valence_band_top_percent": {"O 2p": 54, "N 2p": 25, "C 2p": 10, "H 1s": 1, "the rest": 9}, "shares_within_0.3_eV_of_the_conduction_band_bottom_percent": {"C 2p": 61, "N 2p": 22, "O 2p": 14, "the rest": 3}, "shares_of_the_highest_filled_state_percent": {"O 2p": 36, "N 2p": 36, "C 2p": 14, "H 1s": 2, "the rest": 12}, "shares_of_the_lowest_empty_state_percent": {"C 2p": 69, "O 2p": 18, "N 2p": 9, "In 5p": 1, "the rest": 3}}, "ground_state": {"method": "r²SCAN+rVV10", "program": "our DFT code", "energy_above_hull_meV_per_atom": 241, "magnetic_order": "none"}, "notes_on_the_results": {"notes": ["What a shell has below the lowest energy that is counted, as in the 2s bands of N, O and F, is left out, so its count can be short. That limit may run through a band here, so the marks and centres of H 1s may depend on it.", "The remaining notes are on the crystal's structure and ground state.", "The crystal's relaxation moved far from the starting structure.", "Its cell's a ends 17% shorter than in the measured structure from which it began. The calculation leaves out thermal and zero-point expansion."]}, "run_times": {"this_property": ["Our DFT code, r²SCAN+rVV10 single point with density of states (80 atoms, 3×3×3 k-mesh, 294-point k-mesh for the density of states): 4.7 min on 16 vCPUs (AMD EPYC)."]}}